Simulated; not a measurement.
{"formula": "LaVOSe2", "space_group": "C2/m", "property": "band gap", "method": {"name": "HSE06, without phonons or spin–orbit coupling", "program": "dft", "known_error": "In our tests on seven magnetic oxides of Ti or V, HSE06's gap was 0.9 to 2.2 eV wider than the measured one."}, "notes": ["Whether the gap is direct is judged in the zone of the magnetic cell, which is twice as large as the crystal's primitive cell and folds its bands.", "HSE06 can hold up moments and open a false gap in a compound that is really a metal, as many with one d electron or a mixed valence are.", "The remaining notes are on the crystal's structure and ground state.", "One compound that might be among its lowest competing phases, La₁₃V₇O₁₅Se₁₆ (space group Cmc2_1, with 102 atoms in its primitive cell), went uncalculated, so the energy above the hull may be too low.", "r²SCAN can give a metal moments that are too large, or that the real one lacks, and can choose the wrong order."], "caution": "The crystal's structure or ground state is in some doubt; see the notes after the results.", "values": {"band_gap_eV": 0.8, "gap_type": "indirect", "least_direct_gap_eV": 0.86}, "structure": {"cell": {"a": 11.75, "b": 3.888, "c": 8.493, "beta": 90.05}, "sites": [["La", "4i", 0.2307, 0, 0.6966], ["V", "2a", 0, 0, 0], ["V", "2d", 0, 0.5, 0.5], ["O", "4i", 0.3366, 0, 0.443], ["Se", "4i", 0.0451, 0, 0.3006], ["Se", "4i", 0.3594, 0, 0.0354]], "relaxed_in": "r²SCAN", "starting_structure": "a measured one from the Crystallography Open Database"}, "ground_state": {"method": "r²SCAN", "program": "dft", "energy_above_hull_meV_per_atom": 4, "band_gap_eV": 0.0, "magnetic_order": "antiferromagnetic"}, "notes_on_the_results": {"notes": ["The structure was relaxed as a metal's, since r²SCAN leaves it no gap.", "The remaining notes are on the crystal's structure and ground state.", "The ground state's bands, in r²SCAN, touch or overlap only slightly, and that functional can close a real gap."]}, "run_times": {"this_property": ["HSE06 single point with band energies, 3 runs (20 atoms, 48 k-points, spin-polarised): from 9.6 min to 73 min (both of those: bands at 4 k-points) on 32 vCPUs, summing to 1.7 h.", "PBEsol+U single point, 4 runs (20 atoms, 6 k-points, spin-polarised): 16 to 24 s each on 4 vCPUs (AMD EPYC), summing to 76 s.", "PBEsol+U search for the lowest filling of the orbitals (20 atoms, 6 k-points, spin-polarised, light settings): 6.2 min on 4 vCPUs (AMD EPYC).", "Together these used 55 vCPU-hours."]}}